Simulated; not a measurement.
{"series": "Guests making the same hops into vacancies of amorphous Ni₅₀Zr₅₀, in which only the guest changes", "guest": "La", "host": "amorphous Ni₅₀Zr₅₀", "what": "One La atom on a site of Ni or Zr, hopping into a vacancy of that site's element beside it. A real glass needn't diffuse by vacancies, which can close up, above all when it's warm.", "method": "Plane-wave PAW DFT in our DFT code, in neutral cells at the host's own lattice, with a Gaussian smearing of 0.1 eV and no vibrational terms. r²SCAN relaxed the atoms to about 0.025 eV/Å, and ran climbing-image elastic bands to 0.06, at the one k-point (¼, ¼, ¼) and without the program's default test that a top has only one unstable direction. Its energies are single points with a search for lower electronic states, on a shifted 2×2×2 mesh, with a smooth cutoff centred on 510 eV, and are extrapolated to no smearing. PBEsol and RPBE have the same structures, scaled to the host's volume in that functional, with no relaxation or search of their own, so a very low barrier can come out negative. They start from r²SCAN's state, or for a foreign guest from V to Ni afresh, with a moment on it.", "search": "The learned potential PET-MAD-S 1.6 tried 96 random vacancies, each with up to three of its nearest like atoms. 54 stayed open at both ends of a hop with a barrier, and each took its easiest such hop. r²SCAN ran 12 of them for the host's own atom, and these are among those that it confirmed. So they aren't a fair sample of all its sites, and probably favour that atom over a guest. A guest starts from that atom's band. The potential also relaxed three bowed paths for it, and r²SCAN ran the lowest that went another way, if that was about as low. Other neighbours' hops, and the vacancy's way back round the guest, weren't tried.", "definitions": "The substitution energy is that of exchanging a host atom for the guest, with both elements as reservoirs. It and the binding count from any lower state to which the host relaxed once its atom was put back (host_settled_by_eV). A vacancy's formation energy is against its own element too. The binding is positive where the guest makes the vacancy cheaper to form. The barrier is the path's top over its start. The activation over the host's own atom is the guest's barrier, less that atom's on the same hop and less the binding. An element's reference is its crystal, relaxed in each functional: double hexagonal close-packed La; face-centred cubic Ni (μB an atom: 0.7 in r²SCAN, 0.6 in PBEsol, 0.7 in RPBE); hexagonal close-packed Zr. A rate is (kT/h) exp(−barrier/kT), with that prefactor assumed, for a guest that is already at the start. It ignores the hop back, and so is no rate of diffusion. Neighbours lie within 0.45 Å of the sum of the two covalent radii. Charges and volumes are Bader's, and are null where the program warned of unstable basins at or beside the guest, and for Be, whose charges proved erratic. Moments are Hirshfeld's, and in a host that is otherwise no magnet a small one on the cell alone may be an artefact. atoms_near lists those within 3.6 Å of the guest, by their x, y and z from it in Å. band is at the one k-point, and gives each image's distance of the guest from its start in Å, and its energy in eV. Of the other bands, an unfinished one was usually stopped as too high, so its top is no saddle, and one to no well ends under 0.05 eV below its top. band's_warnings are the program's own codes. estimated_change_at_a_relaxed_volume_eV comes from the pressures and the bulk modulus, and isn't included in any value.", "lab_check": "This missed its check. In 14 cases in glasses of metals alone, changes between guests in the main method's mean activation over the host's own atom were set against those in measured activation energies of diffusion (Hahn et al., 1987; Dörner and Mehrer, 1991; Sharma et al., 1994; Faupel et al., 2003). They were off by a mean of 0.28 eV, or 99% of their measured size, and 3 of the 6 over 0.3 eV had the right sign. No barrier, binding, substitution energy or vacancy's energy was checked by itself.", "known_errors": "Sites differ, and one guest's barriers in one host scatter by a median 60% of their mean. A missed path leaves a barrier too high. Twice as many bowed paths from another seed moved 48 barriers by a mean of 0.000 eV (0.0% of their mean size). Going from the one k-point to the mesh moved 1309 barriers of voids and vacancies by a mean of 0.05 eV (5% of their mean size), and a 3×3×3 mesh then moved 16 voids' barriers by a mean of 0.02 eV (1% of their mean size). VASP's r²SCAN, on the same structures, differed from 23 barriers by a mean of 0.005 eV (0.5% of their mean size). The test of a top's order left 13 voids' barriers unchanged, 12 of them in metallic glasses. Three more, in trial cells of nitrides, gave no comparison, as the repeat found a lower start. No larger cell was tried.", "the_host": {"cells": "3 periodic cells with no surface, chosen from four or five for a low energy and no strong Bragg peak, though so small a cell can be partly ordered or demixed. Learned potentials quenched them from the melt (NEP89, under 1 GPa, at about 1, 20 and 30 K/ps). The learned PET-MAD-S 1.6 annealed each briefly and kept whichever of 380 or more local disturbances, swaps of unlike atoms among them, lowered it, and r²SCAN relaxed it to about zero stress. Such a glass can still settle further, and a deposited film can be more porous, less pure or crystalline.", "atoms_in_a_cell": {"Ni": 50, "Zr": 50}, "in_r²SCAN_without_spin": {"density_g_cm3": 7.52, "one_cell's_rough_bulk_modulus_GPa": 140, "states_at_the_Fermi_level_per_eV_and_atom": 0.84, "mean_Bader_charges_e": {"Ni": -1.28, "Zr": 1.28}}}, "over_the_hops": {"on_Ni_sites": {"substitution_energy_eV": {"count": 2, "mean": {"r²SCAN": 2.69, "PBEsol": 2.45, "RPBE": 2.67}, "r²SCAN's_range": [2.58, 2.8], "r²SCAN's_standard_error": 0.11, "methods'_agreement_beyond_0.05_eV": {"on_each_member's_sign": {"agree": 2, "disagree": 0}, "on_each_pair's_order": {"agree": 0, "disagree": 0, "too_close_to_tell": 1}}}, "binding_to_the_vacancy_eV": {"count": 2, "mean": {"r²SCAN": 0.99, "PBEsol": 0.86, "RPBE": 0.93}, "r²SCAN's_range": [0.2, 1.78], "r²SCAN's_standard_error": 0.79, "methods'_agreement_beyond_0.05_eV": {"on_each_member's_sign": {"agree": 2, "disagree": 0}, "on_each_pair's_order": {"agree": 1, "disagree": 0}}}, "barrier_eV": {"count": 1, "mean": {"r²SCAN": 0.16, "PBEsol": 0.15, "RPBE": 0.08}, "methods'_agreement_beyond_0.05_eV": {"on_each_member's_sign": {"agree": 1, "disagree": 0}}}, "activation_over_the_host's_own_atom_eV": {"count": 1, "mean": {"r²SCAN": -0.64, "PBEsol": -0.52, "RPBE": -0.61}, "methods'_agreement_beyond_0.05_eV": {"on_each_member's_sign": {"agree": 1, "disagree": 0}}}}, "on_Zr_sites": {"substitution_energy_eV": {"count": 2, "mean": {"r²SCAN": 0.92, "PBEsol": 0.82, "RPBE": 0.86}, "r²SCAN's_range": [0.69, 1.15], "r²SCAN's_standard_error": 0.23, "methods'_agreement_beyond_0.05_eV": {"on_each_member's_sign": {"agree": 2, "disagree": 0}, "on_each_pair's_order": {"agree": 1, "disagree": 0}}}, "binding_to_the_vacancy_eV": null, "barrier_eV": null, "activation_over_the_host's_own_atom_eV": null}}, "hops": [{"hop": 1, "cell": 1, "between_sites_of": "Ni", "no_barrier": "From both sites the guest relaxed to within 1 Å of one place, so it makes no hop between them.", "doubts": ["At the start, the guest lies over 1 Å from its place in the hop of the host's own atom."], "substitution_energy_eV": {"r²SCAN": 2.58, "PBEsol": 2.45, "RPBE": 2.61}, "binding_to_the_vacancy_eV": {"r²SCAN": 1.78, "PBEsol": 1.65, "RPBE": 1.75}, "barrier_of_the_host's_own_atom_eV": {"r²SCAN": 0.18, "PBEsol": 0.24, "RPBE": 0.22}, "vacancy's_formation_energy_with_no_guest_eV": {"r²SCAN": 1.71, "PBEsol": 1.78, "RPBE": 1.68}, "in_r²SCAN": {"with_no_vacancy": {"distance_from_the_site_Å": 0.8, "neighbours": {"Ni": {"count": 5, "shortest_Å": 2.47, "mean_Å": 2.96}, "Zr": {"count": 10, "shortest_Å": 2.89, "mean_Å": 3.42}}, "charge_e": 0.36, "volume_Å³": 22.6, "moment_μB": 0.0}, "at_the_start": {"neighbours": {"Ni": {"count": 4, "shortest_Å": 2.72, "mean_Å": 2.98}, "Zr": {"count": 11, "shortest_Å": 3.2, "mean_Å": 3.53}}, "charge_e": 0.97, "volume_Å³": 23.3, "moment_μB": 0.0, "atoms_near": "Ni -0.81 -2.59 -0.23; Ni 1.82 1.34 1.61; Ni 0.14 3.06 0.34; Zr 2.10 2.14 -1.12; Zr -2.40 2.11 0.20; Ni -2.07 0.58 2.57; Zr 1.23 -2.82 1.51; Zr 3.33 -0.83 0.03; Zr -1.10 -1.87 -2.79; Zr -3.47 -0.75 -0.51"}}}, {"hop": 2, "cell": 1, "between_sites_of": "Zr", "no_barrier": "From both sites the guest relaxed to within 1 Å of one place, so it makes no hop between them.", "no_binding": "The guest's places with and without the vacancy are 3.0 Å apart, so the difference between two sites would count as binding.", "doubts": ["At the start, the guest lies over 1 Å from its place in the hop of the host's own atom."], "substitution_energy_eV": {"r²SCAN": 0.69, "PBEsol": 0.59, "RPBE": 0.62}, "barrier_of_the_host's_own_atom_eV": {"r²SCAN": 0.15, "PBEsol": 0.15, "RPBE": 0.18}, "vacancy's_formation_energy_with_no_guest_eV": {"r²SCAN": 2.95, "PBEsol": 3.17, "RPBE": 2.8}, "in_r²SCAN": {"with_no_vacancy": {"distance_from_the_site_Å": 0.2, "neighbours": {"Ni": {"count": 7, "shortest_Å": 2.53, "mean_Å": 2.99}, "Zr": {"count": 9, "shortest_Å": 3.19, "mean_Å": 3.42}}, "charge_e": 0.89, "volume_Å³": 21.2, "moment_μB": 0.0}, "at_the_start": {"neighbours": {"Ni": {"count": 7, "shortest_Å": 2.74, "mean_Å": 3.03}, "Zr": {"count": 9, "shortest_Å": 3.33, "mean_Å": 3.63}}, "charge_e": 1.13, "volume_Å³": 22.7, "moment_μB": 0.0, "atoms_near": "Ni -0.63 2.01 -1.76; Ni 1.35 -2.27 1.06; Ni 2.38 -0.88 -1.48; Ni -1.90 -0.18 2.44; Ni -1.93 -2.02 -1.38; Ni 0.46 -0.07 -3.17; Ni 1.59 1.98 2.05; Zr -1.29 -2.57 1.68; Zr -2.89 1.67 -0.42; Zr 0.60 -3.01 -1.38; Zr 3.25 -0.02 0.90; Zr 2.09 1.92 -2.06"}}}, {"hop": 3, "cell": 2, "between_sites_of": "Zr", "no_barrier": "From both sites the guest relaxed to within 1 Å of one place, so it makes no hop between them.", "no_binding": "The guest's places with and without the vacancy are 2.0 Å apart, so the difference between two sites would count as binding.", "doubts": ["At the start, the guest lies over 1 Å from its place in the hop of the host's own atom."], "substitution_energy_eV": {"r²SCAN": 1.15, "PBEsol": 1.04, "RPBE": 1.09}, "barrier_of_the_host's_own_atom_eV": {"r²SCAN": 0.14, "PBEsol": 0.2, "RPBE": 0.16}, "vacancy's_formation_energy_with_no_guest_eV": {"r²SCAN": 1.67, "PBEsol": 1.68, "RPBE": 1.5}, "in_r²SCAN": {"with_no_vacancy": {"distance_from_the_site_Å": 0.1, "neighbours": {"Ni": {"count": 7, "shortest_Å": 2.73, "mean_Å": 2.94}, "Zr": {"count": 7, "shortest_Å": 2.93, "mean_Å": 3.24}}, "charge_e": 0.71, "volume_Å³": 21.0, "moment_μB": 0.0}, "at_the_start": {"neighbours": {"Ni": {"count": 7, "shortest_Å": 2.44, "mean_Å": 2.98}, "Zr": {"count": 9, "shortest_Å": 2.94, "mean_Å": 3.56}}, "charge_e": 1.0, "volume_Å³": 21.5, "moment_μB": 0.0, "atoms_near": "Ni 1.80 -1.65 0.03; Ni -1.29 2.12 0.70; Ni 2.79 0.78 0.24; Zr -2.73 0.10 -1.10; Ni -0.92 -1.83 -2.12; Ni 0.53 -2.17 2.19; Zr 1.51 2.83 -0.53; Ni -2.00 0.42 2.53; Zr -0.07 -3.42 -0.26; Zr 0.40 2.05 2.77; Ni -2.68 -2.36 -0.27"}}}, {"hop": 4, "cell": 3, "between_sites_of": "Ni", "barrier_eV": {"r²SCAN": 0.16, "PBEsol": 0.15, "RPBE": 0.08}, "end_over_start_eV": {"r²SCAN": -0.42, "PBEsol": -0.28, "RPBE": -0.41}, "substitution_energy_eV": {"r²SCAN": 2.8, "PBEsol": 2.45, "RPBE": 2.73}, "binding_to_the_vacancy_eV": {"r²SCAN": 0.2, "PBEsol": 0.08, "RPBE": 0.11}, "activation_over_the_host's_own_atom_eV": {"r²SCAN": -0.64, "PBEsol": -0.52, "RPBE": -0.61}, "barrier_of_the_host's_own_atom_eV": {"r²SCAN": 0.6, "PBEsol": 0.59, "RPBE": 0.57}, "vacancy's_formation_energy_with_no_guest_eV": {"r²SCAN": 1.24, "PBEsol": 1.26, "RPBE": 1.25}, "log10_of_the_hop's_rate_per_s": {"100 °C": {"r²SCAN": 10.7, "PBEsol": 10.9, "RPBE": 11.8, "spread": 1.1}, "400 °C": {"r²SCAN": 11.9, "PBEsol": 12.0, "RPBE": 12.6, "spread": 0.7}}, "in_r²SCAN": {"with_no_vacancy": {"distance_from_the_site_Å": 0.4, "neighbours": {"Ni": {"count": 5, "shortest_Å": 2.81, "mean_Å": 3.39}, "Zr": {"count": 8, "shortest_Å": 2.9, "mean_Å": 3.0}}, "charge_e": -0.14, "volume_Å³": 24.8, "moment_μB": 0.0}, "at_the_start": {"neighbours": {"Ni": {"count": 4, "shortest_Å": 3.0, "mean_Å": 3.4}, "Zr": {"count": 10, "shortest_Å": 2.88, "mean_Å": 3.27}}, "charge_e": -0.11, "volume_Å³": 26.0, "moment_μB": 0.0, "atoms_near": "Zr 0.96 -2.64 -0.61; Zr -1.90 1.07 1.99; Zr 2.39 0.94 -1.46; Zr 2.06 1.01 1.93; Ni -0.17 2.74 1.20; Zr -0.81 2.38 -1.74; Zr -1.11 -2.13 1.91; Zr -2.98 -1.01 -0.36; Zr -0.03 -0.53 -3.13; Ni -1.41 -2.43 -1.91; Ni 1.60 3.17 -0.52"}, "at_the_top": {"neighbours": {"Ni": {"count": 2, "shortest_Å": 2.92, "mean_Å": 3.26}, "Zr": {"count": 10, "shortest_Å": 2.85, "mean_Å": 3.23}}, "charge_e": -0.15, "volume_Å³": 26.6, "moment_μB": 0.0, "atoms_near": "Zr 1.88 1.16 1.79; Zr 0.43 -2.69 -1.03; Ni -0.48 2.75 0.88; Zr 2.12 1.09 -1.70; Zr -2.24 1.08 1.63; Zr -1.55 -2.10 1.68; Zr -2.80 -0.92 -1.02; Zr -1.16 2.23 -2.01; Zr -0.08 -0.48 -3.36; Ni 1.27 3.25 -0.83"}, "moving_most_across_the_top": "the guest", "at_the_end": {"neighbours": {"Ni": {"count": 4, "shortest_Å": 2.97, "mean_Å": 3.29}, "Zr": {"count": 10, "shortest_Å": 2.99, "mean_Å": 3.33}}, "charge_e": 0.37, "volume_Å³": 25.0, "moment_μB": 0.0}, "jump_Å": 3.25, "neighbours_left_behind": 8, "other_atoms_that_moved_over_1_Å": ["Zr 1.1"], "band": [[0.0, 0.0], [0.1, 0.03], [0.5, 0.11], [1.0, 0.08], [1.4, -0.02], [1.9, -0.08], [2.2, -0.15], [2.6, -0.28], [3.0, -0.46], [3.2, -0.53]], "moved_with_spin": false, "rise_in_the_cell's_pressure_from_start_to_top_GPa": 0.2, "estimated_change_at_a_relaxed_volume_eV": {"barrier": -0.01}}}], "run_times": ["r²SCAN relaxations and elastic bands in our DFT code, for a hop into a vacancy, 3 runs (99 atoms): 35 to 52 s each on one H200.", "searches for lower electronic states, and single points in r²SCAN, PBEsol and RPBE, in our DFT code, 7 runs (99 to 100 atoms): 38 to 144 s each on one H200.", "a search for paths on the learned potential PET-MAD-S 1.6, 4 runs (99 atoms): 53 to 564 s each on 4 vCPUs (AMD EPYC).", "r²SCAN relaxations and elastic bands in our DFT code, for a hop into a vacancy, 5 runs (99 atoms): 21 to 46 s each on one H100.", "searches for lower electronic states, and single points in r²SCAN, PBEsol and RPBE, in our DFT code, 8 runs (99 to 100 atoms): 42 to 114 s each on one H100.", "r²SCAN relaxations in our DFT code, of a guest on the host's site, 4 runs (100 atoms): 210 to 349 s each on 8 vCPUs (AMD EPYC 9755).", "r²SCAN relaxation of an element's crystal in our DFT code, 3 runs (1 to 4 atoms): 7 to 338 s each on 8 vCPUs (AMD EPYC).", "PBEsol relaxation of an element's crystal in our DFT code, 3 runs (1 to 4 atoms): 7 to 19 s each on 8 vCPUs (AMD EPYC).", "RPBE relaxation of an element's crystal in our DFT code, 3 runs (1 to 4 atoms): 8 to 20 s each on 8 vCPUs (AMD EPYC)."]}